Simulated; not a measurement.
{"formula": "TlPdBr3", "space_group": "C2/c", "property": "Bader charges", "method": {"name": "r²SCAN+rVV10, with Bader's analysis of the density", "program": "our DFT code", "known_error": "In our tests on over 100 crystals, our DFT code's and VASP's mean charges of an element differed by 0.01 e in the median, and by about 0.3 e at most, in perchlorates, where our DFT code's match a calculation with all the electrons."}, "notes": ["Sites are numbered by element in the order of the structure's list, and are given only where an element's atoms differ by 0.05 e or more.", "A Bader charge is not an oxidation state: in a salt it's usually smaller, and in an alloy it also counts how the atoms share the space.", "Our own script averages the atoms' charges, and gives any maximum of the density on a bond between two like atoms of a non-metal or metalloid to those atoms.", "The values leave out spin–orbit coupling."], "caution": "The crystal's structure or ground state is in some doubt; see the notes after the results.", "values": {"mean_charges_e": {"Tl": 0.71, "Pd": 0.47, "Br": -0.4}, "charges_of_unlike_sites_e": {"Br1": -0.28, "Br2": -0.45}, "mean_basin_volumes_Å3": {"Tl": 33.3, "Pd": 19.8, "Br": 31.9}}, "structure": {"cell": {"a": 7.201, "b": 11.504, "c": 7.234, "beta": 90.13}, "sites": [["Tl", "4e", 0, 0.3429, 0.25], ["Pd", "4a", 0, 0, 0], ["Br", "4e", 0, 0.8561, 0.25], ["Br", "8f", 0.2202, 0.4123, 0.6331]], "relaxed_in": "r²SCAN+rVV10", "starting_structure": "a calculated one from the Alexandria database"}, "ground_state": {"method": "r²SCAN+rVV10", "program": "our DFT code", "energy_above_hull_meV_per_atom": 27, "magnetic_order": "none"}, "notes_on_the_results": {"notes": ["The remaining notes are on the crystal's structure and ground state.", "The crystal's relaxation began in space group P-1 with 10 atoms in the primitive cell, and ended within 0.03 Å of the higher symmetry of space group C2/c.", "In our tests on compounds of Rh, Ir, Pd, Pt or Au with oxygen or a halogen, so narrow a gap in r²SCAN+rVV10 was typically 45 to 65% narrower than HSE06's, which may itself be too wide."]}, "run_times": {"this_property": ["Our DFT code, r²SCAN+rVV10 single point with Bader charges (10 atoms, 144 k-points): 16 s on 16 vCPUs (Intel Xeon)."]}}